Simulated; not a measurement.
{"what": "The least recoil energy that knocks O off a surface, as in sputtering and in the ion step of plasma atomic layer etching", "surface": "α-quartz SiO₂(0001) with 9.7 geminal silanols per nm²", "kick": "It's given to the O atom, along the outward normal.", "series": "Other records change the material, its ending, the modifier, its coverage, the kicked atoms or the angle.", "method": "Born–Oppenheimer molecular dynamics in plane-wave PAW DFT, with r²SCAN in VASP, a cutoff of 400 eV and no dipole correction. It has Γ alone, Gaussian smearing of 0.08 eV, whose free energy it follows, and the PAW files H, O and Si.", "search": "The kicked atoms are given one common velocity, and the rest start still, at 0 K. Velocity Verlet moves them on VASP's forces, with no thermostat and a time step that keeps each move under about 0.1 Å. As bonds stretch, the electrons are solved again from spin-polarised starts, and a lower state is taken. A trial near the threshold then goes back to about where that state became the lower. The energy that it still gains is added to the outward motion of the kicked atoms and their ligands. A trial ends once the leading atom has turned back, or has come clear, with whatever it carries, by 2.5 Å more than the covalent radii's sum and at least 4 Å, or by 0.8 Å less once it's over the whole slab and pulled by under 0.2 eV/Å. One that does neither in 1.6 ps or 700 steps, or that nears the slab's next image, counts as not leaving. One that is clear counts as leaving if it has energy to spare. That is its kinetic energy along the normal, less the binding that remains and the numerical drift of the total energy, of which a hot molecule, or one with atoms that weren't kicked, is charged only its rise's share. The binding comes from the slab and the fragment calculated apart, each neutral and as it stands. Kicks are tried until one that takes it off and one that doesn't lie within 6%. That assumes that a stronger kick never does less, which can fail where the atom runs into others or can take them with it. Where that seemed likely, a weaker kick was tried too.", "limits": "This is one site and one direction, and counts only the first flight. What leaves is taken to be neutral, and the electrons stay in their lowest state that was found. Their total spin is free to change, which a real flight may be too quick for, and would then cost more. There are no vibrations, which would spread the threshold, and no spin–orbit coupling, which would lower it for a heavy open-shell atom. It isn't the ion energy at which sputtering begins, since an ion passes on only part of its energy, and that has to be turned outwards.", "check_against_measurements": "Three thresholds in r²SCAN were checked against electron-beam damage. A threshold's largest part is the energy to free an atom, which was checked by 24 elements' cohesive energies, without zero-point or spin–orbit terms. In r²SCAN those are a mean of 0.36 eV (6%) off, and the differences between elements 0.51 eV (25%), of which 94% have the right sign. The three thresholds meet the marks that were set beforehand, and those differences miss theirs, of 20%. Neither check has a surface of this sort, so it's unchecked.", "slab": "H₂₈O₈₄Si₃₅, over 144 Å². The slab was cut from the bulk crystal, with five planes of Si. Its lowest layers are held at the bulk's places, and their cut bonds are capped with OH. Its top was annealed with the learned potential PET-MAD-S 1.6, and r²SCAN+rVV10 then chose among several forms. Its lattice is r²SCAN+rVV10's, from our DFT code. Its free atoms were relaxed in r²SCAN in VASP, to a largest force of 0.03 eV/Å.", "threshold_in_r²SCAN": {"eV": 12.6, "between_eV": [12.26, 12.93], "found": "as the middle of those two kicks, to within 2.7%", "the_O_leaves_just_above_it_as": "O", "ratio_to_the_frozen_removal_energy": 1.31}, "the_kicked_atoms": {"about": "In r²SCAN, before the kick. Bonds are judged by distance, up to 1.25 times the covalent radii's sum, but none is counted between a compound's cations, and only one for an H on a non-metal. Bader's charges scatter by about 0.1 e between like atoms.", "kicked_mass_Da": 16.0, "depth_of_the_O_under_the_highest_atom_Å": 1.51, "bonds_to_the_rest_Å": {"O–Si": [1.62, 1.62]}, "Bader_charges_e": {"the_kicked_O": -1.62, "mean_of_the_atoms_that_hold_it": {"Si": 3.23}}, "the_slab's_gap_on_these_k_points_eV": 6.52}, "frozen_removal_energy": {"about": "The energy to take the kicked atoms far away with every atom frozen, theirs and the slab's, as single points on the r²SCAN structure. The slab and the free atoms are each neutral, and each the lowest that a few starting spins led to. The other methods start from r²SCAN's electronic states, and only rVV10 has long-range dispersion. Nothing relaxes, so it's more than a desorption energy.", "eV": {"r²SCAN": 9.58, "r²SCAN+rVV10": 9.65, "PBEsol": 9.73, "RPBE": 8.79, "HSE06": 9.33}, "the_methods": "agree that it costs energy", "spread_eV": 0.94, "spread_%_of_r²SCAN's": 9.8, "moments_in_r²SCAN_μB": {"free O": 2, "the slab that is left": 0.0}}, "trials_in_r²SCAN": [{"kick_eV": 12.26, "outcome": "the O turned back", "after_fs": 80, "steps_calculated": 70, "highest_rise_Å": 3.12, "gained_by_changes_of_spin_state_eV": 0.04, "drift_of_the_total_energy_%_of_the_kick": 1.1}, {"kick_eV": 12.93, "outcome": "O leaves", "after_fs": 96, "steps_calculated": 82, "highest_rise_Å": 4.59, "kinetic_energy_along_the_normal_eV": 0.64, "binding_that_remains_eV": 0.05, "spare_eV": 0.48, "gained_by_changes_of_spin_state_eV": 0.06, "drift_of_the_total_energy_%_of_the_kick": 0.8}, {"kick_eV": 13.71, "outcome": "O leaves", "after_fs": 55, "steps_calculated": 56, "highest_rise_Å": 3.83, "kinetic_energy_along_the_normal_eV": 1.71, "binding_that_remains_eV": 0.11, "spare_eV": 1.49, "gained_by_changes_of_spin_state_eV": 0.07, "drift_of_the_total_energy_%_of_the_kick": 0.7}], "the_slowest_flight_that_left": {"about": "In r²SCAN, after the kick of 12.93 eV. The rise, the kinetic energy and the pull are along the normal, for the centre of mass of the kicked atoms with any ligands that hung on them, less any that have broken away. Their moment is that within the PAW spheres, which hold only part of it.", "columns": ["fs", "rise_Å", "kinetic_energy_eV", "the_cell's_potential_energy_eV", "pull_back_eV_per_Å", "moment_μB"], "rows": [[4.45, 0.54, 10.68, 2.18, 6.08, 0.0], [9.51, 1.06, 7.38, 5.04, 6.33, 0.0], [15.72, 1.58, 4.51, 7.47, 4.2, 0.5], [22.21, 2.01, 3.1, 8.71, 2.02, 1.04], [31.15, 2.51, 2.1, 9.79, 1.92, 1.15], [43.15, 3.04, 1.21, 10.85, 1.4, 1.27], [58.15, 3.53, 0.72, 10.77, 0.45, 1.44], [74.65, 4.0, 0.65, 10.14, 0.03, 1.56], [92.65, 4.51, 0.65, 10.7, -0.01, 1.56]], "hardest_pull_eV_per_Å": 6.34, "at_a_rise_of_Å": 0.98, "as_O_comes_clear": {"angle_from_the_normal_deg": 17, "kinetic_energy_of_its_sideways_motion_eV": 0.06, "kinetic_energy_of_the_slab_eV": 1.49, "largest_move_of_an_atom_of_the_slab_Å": 0.9}}, "least_energy_of_a_particle_that_could_give_the_kick": {"about": "By the kinematics of one elastic head-on collision, from the r²SCAN threshold. They hold only for one direct hit from behind the atom, as by an electron that has crossed a thin foil, and aren't thresholds for a plasma's ions.", "an_ion_eV": {"He": 19.7, "Ne": 12.8, "Ar": 15.4, "Kr": 23.4, "Xe": 32.5}, "an_electron_keV": 84.8}, "tests_of_the_method": {"The frozen removal energy in r²SCAN on a shifted 2×2 mesh": {"eV": 9.58, "difference_eV": 0.0, "difference_%": 0.1}}, "structure": {"about": "In Å, with atoms counted from 0.", "cell": [[12.878, 0.0, 0.0], [-6.439, 11.153, 0.0], [0.0, 0.0, 23.3]], "symbols": ["Si", "Si", "Si", "Si", "Si", "Si", "Si", "O", "O", "O", "O", "O", "O", "O", "O", "O", "O", "O", "O", "O", "O", "Si", "Si", "Si", "Si", "Si", "Si", "Si", "O", "O", "O", "O", "O", "O", "O", "O", "O", "O", "O", "O", "O", "O", "Si", "Si", "Si", "Si", "Si", "Si", "Si", "O", "O", "O", "O", "O", "O", "O", "O", "O", "O", "O", "O", "O", "O", "Si", "Si", "Si", "Si", "Si", "Si", "Si", "O", "O", "O", "O", "O", "O", "O", "O", "O", "O", "O", "O", "O", "O", "Si", "Si", "Si", "Si", "Si", "Si", "Si", "O", "O", "O", "O", "O", "O", "O", "O", "O", "O", "O", "O", "O", "O", "H", "H", "H", "H", "H", "H", "H", "H", "H", "H", "H", "H", "H", "H", "O", "O", "O", "O", "O", "O", "O", "H", "H", "H", "H", "H", "H", "H", "O", "O", "O", "O", "O", "O", "O", "H", "H", "H", "H", "H", "H", "H"], "positions": [[-0.493, 2.562, 3.098], [-1.413, 7.342, 3.098], [4.106, 0.968, 3.098], [3.186, 5.748, 3.098], [2.267, 10.528, 3.098], [7.786, 4.155, 3.098], [6.866, 8.935, 3.098], [0.478, 3.7, 3.697], [-0.442, 8.48, 3.697], [5.077, 2.107, 3.697], [4.157, 6.887, 3.697], [9.677, 0.514, 3.697], [8.757, 5.293, 3.697], [-5.042, 10.073, 3.697], [-2.709, 11.097, 4.291], [2.81, 4.724, 4.291], [1.891, 9.504, 4.291], [7.41, 3.131, 4.291], [6.49, 7.911, 4.291], [-0.869, 1.538, 4.291], [-1.789, 6.317, 4.291], [-3.974, 10.299, 4.89], [1.545, 3.926, 4.89], [0.625, 8.706, 4.89], [6.144, 2.333, 4.89], [5.224, 7.113, 4.89], [10.744, 0.739, 4.89], [-3.054, 5.519, 4.89], [2.008, 2.511, 5.503], [1.09, 7.292, 5.503], [6.609, 0.919, 5.505], [5.689, 5.699, 5.503], [4.768, 10.478, 5.504], [10.288, 4.105, 5.503], [-3.51, 8.885, 5.503], [-4.651, 11.141, 6.092], [0.869, 4.768, 6.092], [-0.051, 9.548, 6.092], [5.468, 3.175, 6.091], [4.548, 7.954, 6.092], [10.068, 1.581, 6.092], [9.148, 6.362, 6.092], [1.757, 1.473, 6.716], [0.839, 6.253, 6.716], [-0.081, 11.032, 6.717], [5.438, 4.661, 6.717], [4.518, 9.439, 6.717], [10.039, 3.067, 6.717], [-3.759, 7.847, 6.717], [0.32, 1.674, 7.424], [-0.599, 6.453, 7.422], [4.919, 0.08, 7.422], [4.001, 4.861, 7.424], [3.08, 9.642, 7.424], [8.601, 3.268, 7.424], [7.683, 8.049, 7.426], [2.913, 1.698, 7.823], [1.995, 6.479, 7.823], [7.512, 0.103, 7.827], [6.595, 4.886, 7.823], [5.674, 9.663, 7.824], [-1.685, 3.292, 7.824], [-2.602, 8.073, 7.823], [-0.403, 2.615, 8.524], [-1.32, 7.395, 8.521], [4.195, 1.021, 8.521], [3.277, 5.802, 8.522], [2.357, 10.581, 8.524], [7.877, 4.209, 8.522], [6.956, 8.988, 8.525], [0.658, 3.708, 9.048], [-0.257, 8.486, 9.045], [5.256, 2.115, 9.044], [4.338, 6.895, 9.047], [9.854, 0.524, 9.047], [8.936, 5.302, 9.048], [-4.865, 10.083, 9.051], [3.725, 0.204, 9.834], [2.806, 4.984, 9.835], [1.89, 9.761, 9.837], [7.404, 3.39, 9.834], [6.486, 8.169, 9.837], [-0.874, 1.796, 9.836], [-1.792, 6.577, 9.834], [-3.96, 10.46, 10.343], [1.561, 4.084, 10.342], [0.644, 8.862, 10.34], [6.158, 2.491, 10.338], [5.24, 7.269, 10.343], [10.757, 0.899, 10.342], [-3.036, 5.679, 10.34], [0.299, 1.628, 2.0], [-0.621, 6.408, 2.0], [4.898, 0.035, 2.0], [3.978, 4.815, 2.0], [3.058, 9.595, 2.0], [8.578, 3.222, 2.0], [7.658, 8.001, 2.0], [-1.658, 3.46, 2.441], [-2.578, 8.24, 2.441], [2.942, 1.867, 2.441], [2.022, 6.647, 2.441], [7.541, 0.274, 2.441], [6.621, 5.054, 2.441], [5.701, 9.833, 2.441], [0.004, 0.703, 2.009], [-0.916, 5.483, 2.009], [-1.836, 10.263, 2.009], [3.683, 3.89, 2.009], [2.764, 8.669, 2.009], [8.283, 2.296, 2.009], [7.363, 7.076, 2.009], [10.314, 3.192, 2.192], [-3.484, 7.972, 2.192], [2.035, 1.599, 2.192], [1.115, 6.379, 2.192], [6.634, 0.006, 2.192], [5.714, 4.786, 2.192], [4.794, 9.565, 2.192], [1.556, 0.225, 11.336], [0.635, 4.999, 11.335], [-0.284, 9.778, 11.332], [5.231, 3.406, 11.331], [4.313, 8.186, 11.335], [9.833, 1.817, 11.335], [8.917, 6.595, 11.334], [0.596, 0.038, 11.347], [-0.324, 4.811, 11.342], [-1.243, 9.589, 11.341], [4.272, 3.216, 11.34], [3.354, 7.996, 11.344], [8.874, 1.629, 11.344], [7.959, 6.406, 11.345], [2.299, 2.847, 11.077], [1.379, 7.624, 11.078], [6.894, 1.253, 11.075], [5.975, 6.03, 11.078], [5.052, 10.812, 11.078], [-2.3, 4.441, 11.076], [-3.224, 9.222, 11.079], [1.91, 1.964, 11.26], [0.988, 6.742, 11.26], [6.505, 0.37, 11.257], [5.584, 5.147, 11.258], [4.663, 9.929, 11.259], [10.188, 3.558, 11.259], [-3.612, 8.339, 11.261]], "held_atoms": [0, 1, 2, 3, 4, 5, 6, 7, 8, 9, 10, 11, 12, 13, 14, 15, 16, 17, 18, 19, 20, 21, 22, 23, 24, 25, 26, 27, 91, 92, 93, 94, 95, 96, 97, 98, 99, 100, 101, 102, 103, 104, 105, 106, 107, 108, 109, 110, 111, 112, 113, 114, 115, 116, 117, 118], "kicked_atoms": [77], "direction_of_the_kick": [0, 0, 1], "moves_of_over_0.2_Å_by_the_end_of_the_trial_at_12.93_eV": {"O 39": [0.21, 0.05, 0.08], "Si 44": [-0.15, -0.03, 0.14], "O 51": [-0.07, -0.13, 0.33], "O 53": [0.2, 0.0, 0.14], "O 55": [0.18, 0.17, 0.13], "O 56": [-0.02, -0.21, 0.15], "O 60": [0.11, 0.2, 0.03], "Si 65": [-0.29, -0.38, 0.42], "O 72": [-0.26, -0.37, 0.54], "O 76": [-0.06, 0.19, 0.22], "O 77": [-0.23, 0.19, 4.59], "O 80": [-0.16, -0.08, -0.11], "Si 84": [0.08, 0.2, 0.12], "O 119": [0.22, -0.09, 0.39], "O 122": [0.16, 0.05, 0.21], "H 126": [0.25, 0.38, 0.31], "H 128": [0.11, 0.3, 0.16], "H 129": [0.18, 0.12, 0.36], "O 135": [0.14, 0.06, 0.25], "O 139": [0.17, 0.55, 0.48], "H 140": [0.02, 0.1, 0.38], "H 142": [0.31, 0.02, 0.3], "H 146": [0.48, 0.5, 0.57]}}, "run_times": ["r²SCAN relaxation in VASP (147 atoms): 1,088 s on 32 vCPUs (AMD EPYC).", "single point in VASP (r²SCAN), 6 runs (146 to 147 atoms): 67 to 462 s each on 32 vCPUs (AMD EPYC, Intel Xeon).", "single points of a free atom or molecule in VASP, in several spin states (r²SCAN) (1 atoms): 37 s on 16 vCPUs (AMD EPYC).", "a leg of a r²SCAN trajectory in VASP, 8 runs (147 atoms): 1,034 to 4,642 s each on 32 vCPUs (AMD EPYC, Intel Xeon).", "single points in VASP (r²SCAN, r²SCAN+rVV10, PBEsol, RPBE), 2 runs (146 to 147 atoms): 131 to 190 s each on 32 vCPUs (AMD EPYC, Intel Xeon).", "single points of a free atom or molecule in VASP, in several spin states (r²SCAN, r²SCAN+rVV10, PBEsol, RPBE) (1 atoms): 45 s on 16 vCPUs (AMD EPYC).", "r²SCAN single point in VASP, with Bader's charges by critic2 (147 atoms): 115 s on 32 vCPUs (AMD EPYC).", "single points in VASP (r²SCAN, HSE06), 2 runs (146 to 147 atoms): 706 to 826 s each on 32 vCPUs (AMD EPYC, Intel Xeon).", "single points of a free atom or molecule in VASP, in several spin states (r²SCAN, HSE06) (1 atoms): 55 s on 16 vCPUs (AMD EPYC)."]}